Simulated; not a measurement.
{"formula": "BaCu2Ge2", "space_group": "I4/mmm", "property": "optical response and colour of a metal", "method": {"name": "r²SCAN", "program": "dft", "known_error": "In our tests on 21 metals, its reflectance near 633 nm missed the measured one by 4 percentage points in the median, but by 19 to 28 in copper, TiN and AuAl₂, and in an earlier test by 38 in VN."}, "notes": ["The spectrum is that of independent particles, without local fields or spin–orbit coupling. The free electrons' damping isn't calculated, but taken as 0.1 eV. The transitions between bands are smeared by 0.1 eV, and their lifetimes, which would smooth peaks and dips, are left out.", "A reflectance is a flat surface's at normal incidence, and the colour is that of its mirror reflection in daylight. They and ε are means over polarisations. The film is free-standing and has that mean ε, and the sunlight is AM1.5G. The sphere is far smaller than the wavelength, and a value for a range is a mean over photon energy.", "r²SCAN puts the filled d bands of Cu too high, so any transitions from them begin too low, in a true metal by some tenths of an eV.", "The lowest plasmon is taken as the first energy at which ε₁ rises through zero with an ε₂ under 2, or under 5 if that zero is sharp. The strongest peak of energy loss can lie far higher. Over 8 eV ε₁ often grazes zero, so the plasmon can be many eV wide, and another zero could have counted. Its energy hasn't been tested against measurement."], "values": {"unscreened_plasma_energy_of_free_electrons_eV": 5.18, "least_unscreened_plasma_energy_over_polarisations_eV": 4.98, "polarisation_of_plasmon_and_onset": "along c", "lowest_plasmon_eV": 10.57, "interband_onset_eV": null, "reflectance_percent": {"450 nm": 50, "550 nm": 50, "633 nm": 47, "650 nm": 47}, "permittivity_at_633_nm": {"ε1": 3.3, "ε2": 16}, "interband_ε2": {"0.5 eV": 22, "0.75 eV": 17, "1 eV": 11, "1.25 eV": 8.7, "1.5 eV": 8.0, "2 eV": 16, "3 eV": 8.8, "5 eV": 7.4}, "colour_CIELAB": {"L*": 75, "a*": -1, "b*": 0, "C*": 1}, "sunlight_absorbed_by_an_opaque_piece_percent": 46, "daylight_through_a_10_nm_film_percent": 29, "width_of_hyperbolic_range_eV": 0.0, "absorption_of_a_small_sphere_in_water_um2_per_um3": {"400 to 700 nm": 19, "700 to 1350 nm": 10}, "mean_interband_ε2_from_800_to_2500_nm": 12}, "structure": {"cell": {"a": 4.38, "c": 10.464}, "sites": [["Ba", "2a", 0, 0, 0], ["Cu", "4d", 0, 0.5, 0.25], ["Ge", "4e", 0, 0, 0.3653]], "relaxed_in": "r²SCAN", "starting_structure": "a calculated one from the Open Quantum Materials Database"}, "ground_state": {"method": "r²SCAN", "program": "dft", "energy_above_hull_meV_per_atom": 37, "magnetic_order": "none"}, "notes_on_the_results": {"notes": ["The free electrons' plasma energy is 5.18 eV (5.0 across c and 5.6 along c). The plasmon is given for light polarised along c, where the crystal conducts best. That polarisation's ε₁ first rises through zero at 1.53 eV, but with an ε₂ of 8.8 that is too damped to count as a plasmon. The lowest zero that is sharp, or has little loss, is the plasmon at 10.57 eV.", "Up to 8 eV, the mean ε₂ of the transitions between bands has local peaks of 16 at 2.1 eV and 11 at 4.1 eV. For light polarised along c, the ε₂ of the transitions between bands is already over 1 at 0.3 eV, the lowest energy that is looked at, so no onset is given. A clear window, in which it stays under 1 just above the plasmon, is looked for only where the plasmon lies under 5 eV.", "At 633 nm, depending on the polarisation, it reflects 45% across c and 50% along c, a contrast of 5 points.", "Between 0.5 and 5 eV, a small sphere of it in water absorbs with its most prominent peak at 1.44 eV, where its cross-section for each volume is 16 μm² per μm³ and ε is −3.9 + 8.2i for the polarisation that absorbs most. By 5 eV that cross-section has risen further, to 66. The sphere's plasmon needs ε₁ near −3.5 and a small ε₂.", "From 2.09 eV to 3.54 eV, ε₁ is negative for one polarisation and positive for another, and that is the widest of several such stretches. But to count as hyperbolic it has to be larger in size than ε₂ in both, and no such range is 0.05 eV wide. Within that stretch it comes nearest at 3.25 eV, where ε is 1.6 + 8.2i across c and −1.4 + 7.0i along c."]}, "run_times": {"this_property": ["r²SCAN single point with independent-particle optics (5 atoms, 600 k-points, 74 bands, k·p interpolation between the k-points): 46 s on 4 vCPUs (AMD EPYC)."]}}